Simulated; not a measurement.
{"title": "CH₃* + H* → CH₄(g), at two neighbouring rebonded atoms at a step's foot (Si–CH₃ and Si–H) on Si(001)-2×1 with rebonded SB steps", "sort": "recombinative desorption", "process": "epitaxy on Si from the vapour, or its doping, pretreatment or contamination", "equation": "CH₃* + H* → CH₄(g)", "surface": "Si(001)-2×1 with rebonded SB steps: a strip of the top layer, three dimers long, that repeats every eight surface spacings. The steps cross its dimer rows, and the lower terrace's first atoms are bonded to their edges. It is clean but for the reacting site. The site is two neighbouring rebonded atoms at a step's foot (Si and Si), of which the first bears CH₃ and the second H. In the equation, * marks a group on the surface.", "series": [{"series": "recombinative desorption, as the face changes (reaction: CH₃* + H* → CH₄(g); crystal: Si; cover of the other sites: none)", "what_changes": "the face", "here": "(001)-2×1 with rebonded SB steps, at two neighbouring rebonded atoms at a step's foot (Si–CH₃ and Si–H)"}, {"series": "recombinative desorption, as the reaction changes (crystal: Si; face: (001)-2×1 with rebonded SB steps; cover of the other sites: none; site: two neighbouring rebonded atoms at a step's foot)", "what_changes": "the reaction", "here": "CH₃* + H* → CH₄(g), at two neighbouring rebonded atoms at a step's foot (Si–CH₃ and Si–H)"}, {"series": "recombinative desorption, as the cover of the other sites changes (reaction: CH₃* + H* → CH₄(g); crystal: Si; face: (001)-2×1 with rebonded SB steps; at two neighbouring rebonded atoms at a step's foot (Si–CH₃ and Si–H))", "what_changes": "the cover of the other sites", "here": "none"}, {"series": "recombinative desorption, as the site changes (reaction: CH₃* + H* → CH₄(g); crystal: Si; face: (001)-2×1 with rebonded SB steps; cover of the other sites: none)", "what_changes": "the site", "here": "at two neighbouring rebonded atoms at a step's foot (Si–CH₃ and Si–H)"}, {"series": "recombinative desorption, as the site's atoms change (reaction: CH₃* + H* → CH₄(g); crystal: Si; face: (001)-2×1 with rebonded SB steps; cover of the other sites: none; site: two neighbouring rebonded atoms at a step's foot)", "what_changes": "the site's atoms", "here": "at two neighbouring rebonded atoms at a step's foot (Si–CH₃ and Si–H)"}], "method": {"slab": "The slab has 7 atomic layers, and was built at the bulk's r²SCAN+rVV10 lattice constants. Its lowest two layers are held, as is the underside's ending of H. The top's reconstruction and cover were chosen, and weren't tested against others. For this record DFT relaxed all but the 128 held atoms of the slab's 273 (Si₂₀₄CH₆₈), in a periodic cell of 15.37 by 30.75 Å at 90° (4.73 nm²) that is 22.5 Å high.", "dft": "Plane-wave PAW DFT in our DFT code, with a cutoff of 510 eV (around which the plane waves fade out), the single k-point (0.25, 0.25), Gaussian smearing of 0.02 eV and a dipole correction. Each gas is one molecule in a box, at the same cutoff. Structures were converged on r²SCAN+rVV10's own forces, to 0.03 eV/Å unless a doubt says otherwise, by our optimiser, in which a learned potential only chooses the next point. Each energy is then a single point with a search for lower electronic states, magnetic ones included. The values in HSE06-D3(BJ), rev-vdW-DF2 and RPBE are such single points on r²SCAN+rVV10's structures, and not those methods' own minima or saddles. RPBE has no dispersion term, so can put a state that dispersion binds, as it does a large adsorbed molecule, far too high.", "search": "Paths were searched with the potential PET-MAD (PET-MAD-S 1.6, learned from r²SCAN without spin), with D3(BJ) added. From 1 choice of reacting atoms it relaxed 95 poses with the bonds half made, tried to climb from 1 of them to saddles, and drove the bonds from 10 other starts, and found 10 paths, repeats included. 3 of the lowest paths were then tried in DFT. The record gives one that runs downhill from the gas if there is one, and otherwise the lowest, preferring those without side reactions. Each saddle has a negative curvature in DFT, and was followed down on both sides. A lower path, or another reaction altogether, may exist.", "zero_point_terms": "They are harmonic, from the vibrations of 12 atoms at and around the reacting bonds, with all the others held. Each is for r²SCAN+rVV10's own states, and needn't suit a method whose value is between others.", "warnings": "The optimiser's points go through the program's interface for dynamics, which can warn of a trajectory's energy whenever the search jumps to an unrelated structure. A real change of electronic state at a given structure shows against its single point, and is then listed as a doubt."}, "known_errors": ["This sort of step missed our check against measurements. Against 6 measured barriers to the desorption of H₂ from Si, Ge and diamond, and of HCl and HBr from Ge, with zero-point terms added and the lowest of our mechanisms for each, r²SCAN+rVV10 was off by 0.33 eV on average (15% of their mean size), and too high in 4. On the same structures the error was 0.34 eV (15%) in HSE06-D3(BJ), 0.43 eV (19%) in rev-vdW-DF2, 0.49 eV (21%) in RPBE. Of 8 differences over 0.3 eV between those cases, r²SCAN+rVV10 had the right sign in 8, and was off by 0.63 eV (39%) on average. Most of the references rest on desorption peaks with an assumed prefactor, and are uncertain by about 15%. The largest misses, on diamond, are each for one mechanism. ", "In 94 random steps of this kind, a second search with two to four times the tries found a path more than 0.1 eV lower, or one with no barrier, in 6, where barriers averaged 1.0 eV. Six slower ones hadn't ended, and neither search can find a mechanism that wasn't among its routes.", "On our structures, mostly of non-metals, VASP's single points repeated 133 of r²SCAN+rVV10's barriers to 0.008 eV on average (1% of their mean size), and 159 reaction energies to 0.012 eV (1%). A finer k-mesh moved such values by under 0.01 eV on average (under 1%), and by 0.17 eV at most.", "Energies are electronic ones, extrapolated to no smearing, with no zero-point, thermal or entropy terms and no spin–orbit coupling. They hold for this slab and coverage, and the slab's size wasn't varied for this case."], "doubts": ["Some of these results are doubtful; see the notes after them."], "reacting_bonds": {"site_and_mechanism": "the two groups join and leave", "bonds_to_form": ["C270–H269"], "bonds_to_break": ["Si23–C270", "Si24–H269"]}, "outcome": "One saddle was found on the path.", "values": [{"quantity": "barrier", "definition": "The energy of the saddle less that of the surface before the step.", "eV": {"r²SCAN+rVV10": 2.86, "HSE06-D3(BJ)": 2.87, "rev-vdW-DF2": 2.84, "RPBE": 2.88}, "agreement": "The slab's 3 methods with dispersion span 0.03 eV, or 1% of r²SCAN+rVV10's value.", "zero_point_term_to_add_eV": {"r²SCAN+rVV10": -0.12}}, {"quantity": "reverse barrier, with further reactions", "definition": "The energy of the saddle less that of the path's end. It isn't that of the equation as written, since other bonds have changed too (in the path's end, Si1–Si57 parted).", "eV": {"r²SCAN+rVV10": 0.97, "HSE06-D3(BJ)": 1.09, "rev-vdW-DF2": 1.22, "RPBE": 1.37}, "agreement": "The slab's 3 methods with dispersion span 0.25 eV, or 26% of r²SCAN+rVV10's value.", "zero_point_term_to_add_eV": {"r²SCAN+rVV10": -0.12}}, {"quantity": "reaction energy, with further reactions", "definition": "The energy of the products apart less that of the surface before the step. It's negative where the step releases energy. The surface after is the lowest of 3 relaxed forms. It isn't that of the equation as written, since other bonds have changed too (in the surface after the step, Si1–Si57 parted).", "eV": {"r²SCAN+rVV10": 2.06, "HSE06-D3(BJ)": 2.01, "rev-vdW-DF2": 1.79, "RPBE": 1.47}, "agreement": "The slab's 3 methods with dispersion agree on the sign, and span 0.27 eV, or 13% of r²SCAN+rVV10's value. RPBE, without dispersion, has the same sign as r²SCAN+rVV10.", "zero_point_term_to_add_eV": {"r²SCAN+rVV10": -0.02}}, {"quantity": "reaction energy before anything leaves, with further reactions", "definition": "The energy of the path's end less that of the surface before the step. It isn't that of the equation as written, since other bonds have changed too (in the path's end, Si1–Si57 parted).", "eV": {"r²SCAN+rVV10": 1.9, "HSE06-D3(BJ)": 1.78, "rev-vdW-DF2": 1.62, "RPBE": 1.51}, "agreement": "The slab's 3 methods with dispersion agree on the sign, and span 0.28 eV, or 15% of r²SCAN+rVV10's value. RPBE, without dispersion, has the same sign as r²SCAN+rVV10.", "zero_point_term_to_add_eV": {"r²SCAN+rVV10": 0.0}}, {"quantity": "desorption energy of what leaves, with further reactions", "definition": "The energy of the products apart less that of the path's end. It includes the surface's relaxation afterwards, and no barrier to it was searched for. It isn't that of the equation as written, since other bonds have changed too (in the surface after the step, Si1–Si57 parted; in the path's end, Si1–Si57 parted).", "eV": {"r²SCAN+rVV10": 0.16, "HSE06-D3(BJ)": 0.22, "rev-vdW-DF2": 0.17, "RPBE": -0.04}, "agreement": "The slab's 3 methods with dispersion agree on the sign, and span 0.06 eV, or 38% of r²SCAN+rVV10's value. RPBE, without dispersion, has the opposite sign to r²SCAN+rVV10.", "zero_point_term_to_add_eV": {"r²SCAN+rVV10": -0.02}}], "rate_constants": {"about": "log₁₀ of rates in s⁻¹ over one saddle at one site, by harmonic transition-state theory. Each takes its method's energies, and r²SCAN+rVV10's quantum vibrations of the atoms that the zero-point terms cover, with those under 50 cm⁻¹ raised to that. The spread is that of the methods with dispersion. It isn't the whole error, since tunnelling, other paths, anharmonic motion and the other atoms' entropy are left out. None is given where a barrier is too low for the theory, or from a molecule that the method binds by under 3kT. They haven't been checked against measurements, and aren't rates of growth or etching.", "tables": [{"of": "From the surface before the step over the saddle.", "rates": [{"celsius": 400, "log10_per_second": {"r²SCAN+rVV10": -7.5, "HSE06-D3(BJ)": -7.5, "rev-vdW-DF2": -7.3, "RPBE": -7.6}, "spread_in_decades": 0.2}, {"celsius": 600, "log10_per_second": {"r²SCAN+rVV10": -2.7, "HSE06-D3(BJ)": -2.7, "rev-vdW-DF2": -2.6, "RPBE": -2.8}, "spread_in_decades": 0.1}, {"celsius": 800, "log10_per_second": {"r²SCAN+rVV10": 0.3, "HSE06-D3(BJ)": 0.3, "rev-vdW-DF2": 0.4, "RPBE": 0.3}, "spread_in_decades": 0.1}, {"celsius": 1000, "log10_per_second": {"r²SCAN+rVV10": 2.4, "HSE06-D3(BJ)": 2.4, "rev-vdW-DF2": 2.5, "RPBE": 2.3}, "spread_in_decades": 0.1}]}]}, "notes": ["HSE06-D3(BJ)'s values are less sure, since the program warned of the surface before the step, the saddle, the path's end and the surface after the step (dispersion reference change).", "In HSE06-D3(BJ) the atoms' moments differ much from r²SCAN+rVV10's in the surface before the step.", "In rev-vdW-DF2 the atoms' moments differ much from r²SCAN+rVV10's in the surface before the step.", "In RPBE the atoms' moments differ much from r²SCAN+rVV10's in the surface before the step."], "states": {"about": "All of these are r²SCAN+rVV10's, unless a key names another method. An atom's number is its place in the cell, and a bonded neighbour is any atom within about 1.3 times the sum of the covalent radii, which at a saddle can be a mere contact. Energies count from the surface before the step, with any arriving gas far away. An imaginary wavenumber is from DFT's curvature along a direction that the optimiser's model gave, so its size is a lower limit. Stiff vibrations are the harmonic ones above 1300 cm⁻¹, of the atoms around the reacting bonds alone. Bader's charges are left out where their basins were doubtful, and on a slab with covalent bonds between like atoms, where their signs can mislead. Löwdin's are on another scale, and are too positive by the electrons that their orbitals miss, as their mean shows. Atoms' moments are Hirshfeld's. A slab's gap and edges are those of the whole thin slab at its k-points, surface states and underside included, so they aren't the material's own. Those points omit Γ, so they can overstate even the slab's gap, and serve only to compare states. Where a molecule has no bound empty level, its LUMO is a state of its box. The dipole is the whole cell's, and is positive where its positive end is on top.", "in_order": [{"state": "the surface before the step", "is": "a minimum", "energy_eV": 0.0, "lengths_Å": {"C270–H269": 3.82, "Si23–C270": 1.88, "Si24–H269": 1.49}, "stiff_vibrations_per_cm": [1445, 1449, 2154, 3016, 3105, 3108], "bonded_neighbours_Å": {"Si23": "C270 1.88, Si55 2.40, Si54 2.40, Si27 2.50", "Si24": "H269 1.49, Si55 2.38, Si56 2.39, Si28 2.48", "H269": "Si24 1.49", "C270": "H273 1.09, H272 1.09, H271 1.09, Si23 1.88"}, "loewdin_charges_e": {"Si23": 0.4, "Si24": 0.17, "H269": -0.05, "C270": -0.73, "mean of all atoms": 0.04}, "moments_muB": {"cell": 0.0, "Si22": 0.23, "Si21": -0.16, "Si7": -0.14, "Si8": 0.12}, "gap_eV": {"r²SCAN+rVV10": 0.38, "HSE06-D3(BJ)": 0.68}, "band_edges_from_the_vacuum_eV": {"r²SCAN+rVV10": {"highest_filled": -5.0, "lowest_empty": -4.62}, "HSE06-D3(BJ)": {"highest_filled": -5.1, "lowest_empty": -4.42}}, "dipole_e_Å": -0.18}, {"state": "the path's start", "is": "a minimum", "energy_eV": 0.0, "lengths_Å": {"C270–H269": 3.82, "Si23–C270": 1.88, "Si24–H269": 1.49}}, {"state": "the saddle", "is": "a saddle", "energy_eV": 2.86, "lengths_Å": {"C270–H269": 1.34, "Si23–C270": 2.15, "Si24–H269": 1.99}, "angles_deg": {"Si23–C270–H269": 78, "Si24–H269–C270": 175}, "imaginary_wavenumber_per_cm": 1190, "stiff_vibrations_per_cm": [1382, 1429, 1463, 2762, 3043, 3128], "bonded_neighbours_Å": {"Si23": "C270 2.15, Si55 2.36, Si54 2.43, Si27 2.49", "Si24": "Si55 2.36, Si56 2.47, Si28 2.49", "H269": "C270 1.34", "C270": "H271 1.09, H273 1.09, H272 1.12, H269 1.34, Si23 2.15"}, "loewdin_charges_e": {"Si23": 0.32, "Si24": -0.14, "H269": 0.17, "C270": -0.69, "mean of all atoms": 0.04}, "moments_muB": {"cell": 0.0, "Si22": -0.54, "Si21": 0.51, "Si2": 0.25, "Si1": -0.17}, "gap_eV": {"r²SCAN+rVV10": 0.33, "HSE06-D3(BJ)": 0.6}, "dipole_e_Å": -0.01}, {"state": "the path's end", "is": "a minimum", "energy_eV": 1.9, "lengths_Å": {"C270–H269": 1.09, "Si23–C270": 3.3, "Si24–H269": 3.41}, "stiff_vibrations_per_cm": [1317, 1333, 1543, 1554, 3000, 3094, 3121, 3152], "bonded_neighbours_Å": {"Si23": "Si54 2.35, Si55 2.35, Si27 2.47", "Si24": "Si55 2.41, Si56 2.43, Si28 2.52", "H269": "C270 1.09", "C270": "H271 1.09, H273 1.09, H272 1.09, H269 1.09"}, "loewdin_charges_e": {"Si23": 0.23, "Si24": -0.11, "H269": 0.19, "C270": -0.63, "mean of all atoms": 0.04}, "gap_eV": {"r²SCAN+rVV10": 0.37, "HSE06-D3(BJ)": 0.64}, "dipole_e_Å": -0.29, "other_bonds_since_the_reactants": "Si2–Si57 formed, and Si1–Si57 parted"}, {"state": "the surface after the step", "is": "a minimum", "bonded_neighbours_Å": {"Si23": "Si55 2.35, Si54 2.35, Si27 2.46", "Si24": "Si55 2.41, Si56 2.42, Si28 2.52"}, "loewdin_charges_e": {"Si23": 0.2, "Si24": -0.09, "mean of all atoms": 0.04}, "gap_eV": {"r²SCAN+rVV10": 0.37, "HSE06-D3(BJ)": 0.63}, "band_edges_from_the_vacuum_eV": {"r²SCAN+rVV10": {"highest_filled": -5.03, "lowest_empty": -4.66}, "HSE06-D3(BJ)": {"highest_filled": -5.12, "lowest_empty": -4.49}}, "dipole_e_Å": -0.36, "other_bonds_since_the_reactants": "Si1–Si57 parted"}, {"state": "the leaving gas", "is": "a molecule of CH₄", "lengths_Å": {"C270–H269": 1.09}, "bonded_neighbours_Å": {"H269": "C270 1.09", "C270": "H272 1.09, H269 1.09, H271 1.09, H273 1.09"}, "loewdin_charges_e": {"H269": 0.21, "C270": -0.65, "mean of all atoms": 0.04}, "homo_lumo_gap_eV": {"r²SCAN+rVV10": 9.74, "HSE06-D3(BJ)": 10.18}}]}, "structures": {"about": "Positions in Å of the reacting groups and the atoms that hold them, with the vacuum along +z. The slab is periodic in its plane, so two bonded atoms may be printed a cell apart. The minima and saddles are r²SCAN+rVV10's.", "the path's start": "Si23 7.70 10.60 13.77; Si24 11.52 10.49 13.69; Si27 7.76 13.08 13.59; Si28 11.49 12.97 13.58; Si54 5.80 9.83 12.52; Si55 9.58 9.80 12.50; Si56 13.51 9.83 12.54; H269 11.50 10.03 15.11; C270 7.70 9.94 15.53; H271 8.59 10.28 16.07; H272 6.83 10.30 16.07; H273 7.69 8.85 15.54", "the saddle": "Si23 7.88 10.64 13.58; Si24 11.35 10.46 13.88; Si27 7.78 13.13 13.57; Si28 11.46 12.93 13.58; Si54 5.82 9.82 12.60; Si55 9.70 9.83 12.31; Si56 13.36 9.82 12.61; H269 9.68 10.20 14.94; C270 8.49 10.03 15.55; H271 8.74 10.71 16.36; H272 7.37 10.07 15.56; H273 8.69 8.99 15.80", "the path's end": "Si23 7.69 10.70 13.33; Si24 11.49 10.44 13.99; Si27 7.73 13.16 13.57; Si28 11.49 12.94 13.61; Si54 5.66 9.81 12.55; Si55 9.70 9.79 12.52; Si56 13.35 9.81 12.56; H269 8.69 9.86 15.85; C270 7.81 9.52 16.40; H271 7.80 10.01 17.37; H272 6.89 9.76 15.88; H273 7.88 8.44 16.53"}, "notes_on_the_results": {"doubts": ["Each slab's structure was made without spin, and wasn't made again where a single point found a lower state, to keep the steps buckled. ", "By the path's end, Si2–Si57 formed, and Si1–Si57 parted too. The equation doesn't show that, and the energies include it.", "The single point of the surface before the step has a force of 0.13 eV/Å, where the run that made its structure had 0.03. That run had no spin, and the single point has moments.", "The single point of the path's start has a force of 0.13 eV/Å, where the run that made its structure had 0.02. That run had no spin, and the single point has moments.", "The single point of the saddle, whose energy is the one used, lies 0.19 eV below the run that made its structure, so the two are probably in different electronic states."]}, "run_times": ["relaxations with the learned potential PET-MAD and D3(BJ) (273 atoms): 105 s on 8 vCPUs (Intel Xeon).", "r²SCAN+rVV10 relaxation in our DFT code, with the learned potential PET-MAD choosing the steps, 7 runs (268 to 273 atoms): 183 to 1,467 s each on 16 vCPUs (AMD EPYC, Intel Xeon).", "a run of our DFT code that needed more memory, 11 runs (268 to 273 atoms): 184 to 1,890 s each on 16 vCPUs (AMD EPYC, Intel Xeon).", "r²SCAN+rVV10 single point in our DFT code, with a search for lower electronic states, 10 runs (268 to 273 atoms): 574 to 4,143 s each on 32 vCPUs (AMD EPYC, AMD EPYC 9755, Intel Xeon).", "search for the step's paths with the learned potential PET-MAD and D3(BJ) (273 atoms): 7,387 s on 16 vCPUs (AMD EPYC).", "r²SCAN+rVV10 search for saddles and their ends in our DFT code, with the learned potential PET-MAD choosing the steps (273 atoms): 13,559 s on 16 vCPUs (Intel Xeon).", "r²SCAN+rVV10 relaxation of a molecule in our DFT code, with the learned potential PET-MAD choosing the steps (5 atoms): 51 s on 8 vCPUs (Intel Xeon).", "r²SCAN+rVV10 single point of a molecule in our DFT code, with a search for lower electronic states (5 atoms): 50 s on 8 vCPUs (Intel Xeon).", "rev-vdW-DF2 single point of a molecule in our DFT code, with a search for lower electronic states (5 atoms): 14 s on 8 vCPUs (AMD EPYC 9755).", "RPBE single point of a molecule in our DFT code, with a search for lower electronic states (5 atoms): 8 s on 8 vCPUs (Intel Xeon).", "HSE06-D3(BJ) single point of a molecule in our DFT code, with a search for lower electronic states (5 atoms): 17 s on 8 vCPUs (Intel Xeon).", "rev-vdW-DF2 single point in our DFT code, with a search for lower electronic states (273 atoms): 497 s on 16 vCPUs (AMD EPYC).", "RPBE single point in our DFT code, with a search for lower electronic states (273 atoms): 541 s on 16 vCPUs (AMD EPYC).", "HSE06-D3(BJ) single point in our DFT code, with a search for lower electronic states (273 atoms): 94 s on one H100.", "rev-vdW-DF2 single points on 3 structures in our DFT code, with a search for lower electronic states (273 atoms): 898 s on 32 vCPUs (AMD EPYC).", "RPBE single points on 3 structures in our DFT code, with a search for lower electronic states (273 atoms): 3,353 s on 16 vCPUs (Intel Xeon).", "HSE06-D3(BJ) single points on 3 structures in our DFT code, with a search for lower electronic states (273 atoms): 211 s on one H100.", "r²SCAN+rVV10 force constants by finite differences in our DFT code, 4 runs (268 to 273 atoms): 1,242 to 3,236 s each on 16 vCPUs (AMD EPYC, Intel Xeon).", "r²SCAN+rVV10 force constants by finite differences in our DFT code (5 atoms): 88 s on 8 vCPUs (Intel Xeon)."]}